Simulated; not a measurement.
{"property": "XPS core-level shifts at a defect", "host": "hexagonal La₂O₃", "formula": "La2O3", "space_group": "P-3m1", "defect": "vanadium (V, which isn't a vacancy) on a site of La", "symbol": "V_La(+2)", "charge": 2, "series": ["Core-level shifts of the host's atoms around a guest on a site of La in hexagonal La₂O₃"], "method": "Every value is calculated by DFT, and not measured, in the plane-wave PAW program VASP 6.6.1. The cell has 120 sites, on a lattice from r²SCAN in our DFT code, with one mean-value k-point, a cutoff of 410 eV and the PAW files La, O and V_sv. The start is the lowest state of this charge in an earlier search of many sites, shapes and spins, in r²SCAN and HSE06. Its relaxation is in the meta-GGA r²SCAN, as a closed shell. That state's bonds, charges and core levels are used to choose at most three atoms, within 5.5 Å of the defect. On that structure, r²SCAN, the screened hybrid HSE06 and the GGA PBEsol give each one's binding energy as the difference of two total energies (ΔSCF), without and with a whole core hole. Its electron leaves the cell, the valence electrons relax, and the atoms and the other core electrons are held. The hole has no spin, and there is no spin–orbit coupling. Such an energy holds a constant of the PAW file, so only its shift is given, from a reference in the same supercell. Our own code aligns each cell with the perfect one by its far atoms' core levels, and takes out the potential of a charged defect's images, as Kumagai and Oba's point charges (Phys. Rev. B 89, 195205) in the crystal's calculated static permittivity. Bader charges are from critic2, with the smooth valence density summed in the whole density's basins, so they can differ from all-electron ones. The warm-ups start from neutral atoms' density, which in a charged cell draws a harmless warning from VASP's mixer (BRMIX).", "definitions": "A positive shift is to a higher binding energy. It's that between two peaks of one sample, with one Fermi level, in the limit of few defects. A defect that moves the Fermi level also moves all the peaks together, which isn't counted. A charged defect's own potential is counted, with no screening by free carriers or by a nearby defect of the other sign. The initial-state part is from the Kohn–Sham core level in the ground state, and the screening part is the rest, which is negative where the electrons screen the hole better than at the reference. The final state is the one that an SCF with a closed shell reached, and there are no satellites, widths or intensities. Few atoms lie beside a dilute defect, so a shift doesn't show that its peak could be seen. A small v is a vacancy.", "lab_check": "This method missed its lab check, whose mark was a mean miss of 25%. On 36 shifts of a host's atom with one or two known bonds changed, r²SCAN's mean miss was 0.63 eV, or 56% of the measured shifts' mean size (59% in HSE06 and 52% in PBEsol). Of the 34 that were measured at 0.3 eV or more, it gave 33 the right sign and 1 almost no shift, but it gave the smaller shift of Si–H in silicon the wrong sign. All are lines of O, C, Si, Ge or As, so no metal's line was checked, and none was measured at a lone defect in a bulk crystal. They are of the same bond at a surface, at an interface or in a film, where its strain, screening and charge differ. Our shift was too large in 13 of the 14 where our defect was charged (mostly O–H), and too small in 15 of the 22 where it was neutral. On 6 shifts between two forms of a guest, mostly in heavily doped or implanted samples, r²SCAN's mean miss was 2.55 eV (89%), with every sign right. Most of that miss is from two shifts in SiO₂ between forms of opposite charge, which it made about 2.5 times too large.", "known_error": "In our tests in r²SCAN, a cell about twice as large moved 35 shifts at 16 charged defects by a mean 0.02 eV (1.5% of their mean size) and at most 0.08, and 12 shifts at 6 neutral ones by a mean 0.04 eV (6%) and at most 0.15, at a deep defect in silicon. A cutoff of 600 eV with harder PAW files for the light elements moved 20 shifts by a mean 0.01 eV (0.7%). Like atoms' core levels in the perfect cells differ by up to 0.04 eV, and mostly by under 0.01, so a shift of under 0.1 eV means little. Searching 47 defects again, with three times the random moves, found a state that was over 0.1 eV lower at 5 of their 154 stable charges (3%), all in oxides.", "notes": ["V's own line isn't given, as this defect is the reference for V's other forms in this crystal."], "lines": [{"line": "O 1s", "atom": "O2", "which": "the O whose bonds the defect changes most, or one of several such, which is on or near a site of its own, 1.7 Å from the nearest part of the defect", "neighbours_in_r²SCAN": "1 V at 1.72 Å and 3 La at 2.68 to 2.95 Å", "Bader_charge_in_r²SCAN_e": -1.13, "against": "the line of O on the same kind of site in the perfect crystal", "shift_eV": {"r²SCAN": 1.72, "HSE06": 1.83, "PBEsol": 1.53}, "shift_from_the_mean_line_of_all_its_sites_eV": {"r²SCAN": 1.86, "HSE06": 1.96, "PBEsol": 1.66}, "agreement_between_methods": "The three methods agree on the sign. They span 0.30 eV, or 18% of their mean size.", "parts_in_r²SCAN_eV": {"initial_state": 1.91, "screening": -0.19}, "alignment_and_images_included_in_r²SCAN_eV": 0.1, "reference_sites_in_r²SCAN": [{"share": 0.33, "neighbours": "6 La at 2.73 Å", "Bader_charge_e": -1.44, "shift_from_the_mean_eV": -0.26}, {"is_this_atom's": true, "share": 0.67, "neighbours": "4 La at 2.37 to 2.45 Å", "Bader_charge_e": -1.36, "shift_from_the_mean_eV": 0.13}]}, {"line": "O 1s", "atom": "O5", "which": "of the O at and around the defect, the one with the largest initial-state shift, which is on or near a site of its own, 1.7 Å from the nearest part of the defect", "neighbours_in_r²SCAN": "1 V at 1.74 Å and 3 La at 2.48 Å", "Bader_charge_in_r²SCAN_e": -1.17, "against": "the line of O on the same kind of site in the perfect crystal", "shift_eV": {"r²SCAN": 2.17, "HSE06": 2.29, "PBEsol": 2.01}, "shift_from_the_mean_line_of_all_its_sites_eV": {"r²SCAN": 2.3, "HSE06": 2.43, "PBEsol": 2.14}, "agreement_between_methods": "The three methods agree on the sign. They span 0.28 eV, or 13% of their mean size.", "parts_in_r²SCAN_eV": {"initial_state": 2.17, "screening": 0.0}, "alignment_and_images_included_in_r²SCAN_eV": 0.1, "reference_sites_in_r²SCAN": [{"share": 0.33, "neighbours": "6 La at 2.73 Å", "Bader_charge_e": -1.44, "shift_from_the_mean_eV": -0.26}, {"is_this_atom's": true, "share": 0.67, "neighbours": "4 La at 2.37 to 2.45 Å", "Bader_charge_e": -1.36, "shift_from_the_mean_eV": 0.13}]}, {"line": "O 1s", "atom": "O9", "which": "of the O at and around the defect, the one with the largest negative initial-state shift, which is on or near a site of its own, 3.6 Å from the nearest part of the defect", "neighbours_in_r²SCAN": "5 La at 2.40 to 2.85 Å", "Bader_charge_in_r²SCAN_e": -1.4, "against": "the line of O on the same kind of site in the perfect crystal", "shift_eV": {"r²SCAN": -0.11, "HSE06": -0.12, "PBEsol": -0.1}, "shift_from_the_mean_line_of_all_its_sites_eV": {"r²SCAN": -0.37, "HSE06": -0.38, "PBEsol": -0.36}, "agreement_between_methods": "The three methods don't settle the sign, as at least one is within 0.1 eV of zero. They span 0.02 eV, or 18% of their mean size.", "parts_in_r²SCAN_eV": {"initial_state": -0.17, "screening": 0.06}, "alignment_and_images_included_in_r²SCAN_eV": 0.09, "reference_sites_in_r²SCAN": [{"is_this_atom's": true, "share": 0.33, "neighbours": "6 La at 2.73 Å", "Bader_charge_e": -1.44, "shift_from_the_mean_eV": -0.26}, {"share": 0.67, "neighbours": "4 La at 2.37 to 2.45 Å", "Bader_charge_e": -1.36, "shift_from_the_mean_eV": 0.13}]}], "structure_in_r²SCAN": {"shape": "One V lies 0.84 Å from a 7-fold site of La, with 4 O at 1.72 to 1.74 Å.", "largest_force_eV_per_Å": 0.02, "nearest_and_most_shifted_atoms": {"columns": "atom, x, y and z (Å from the defect's middle), Bader charge (e), and initial-state shift (eV; La 3d and O 1s) from its own site in the perfect crystal, or for one of the defect's own atoms from its reference", "rows": ["V1 0.000 0.000 0.000 +2.17 –", "O2 0.001 -1.685 0.344 -1.13 +1.91", "O3 1.465 0.850 0.314 -1.13 +1.91", "O4 -1.466 0.848 0.312 -1.13 +1.91", "O5 0.000 -0.011 -1.736 -1.17 +2.17", "La6 2.048 1.175 -2.486 +2.09 +0.32", "La7 -2.051 1.174 -2.484 +2.09 +0.32", "La8 -0.001 -2.363 -2.522 +2.09 +0.37", "O9 -0.002 2.636 2.401 -1.40 -0.17", "O10 2.287 -1.295 2.427 -1.40 -0.17", "O11 -2.291 -1.295 2.426 -1.40 -0.17", "La12 1.898 3.428 0.879 +2.11 +0.32", "La13 -1.904 3.430 0.878 +2.11 +0.32", "La14 -2.021 -3.363 0.878 +2.11 +0.32", "La15 3.922 -0.071 0.886 +2.11 +0.27", "La16 2.020 -3.364 0.879 +2.11 +0.32"]}, "primitive_cell_Å": ["3.9352 0.0000 0.0000", "-1.9676 3.4080 0.0000", "0.0000 0.0000 6.1270"], "supercell_matrix": [[2, 4, 0], [2, -2, 0], [-1, -2, -2]], "nearest_image_Å": 13.6}, "run_times": ["r²SCAN relaxation in VASP, with core levels and a triplet's single point (120 atoms): 5,243 s on 16 vCPUs (AMD EPYC).", "r²SCAN relaxation of the perfect cell in VASP, with core levels (120 atoms): 1,021 s on 16 vCPUs (AMD EPYC).", "r²SCAN single point in VASP, and its Bader charges in critic2, 2 runs (120 atoms): 481 to 879 s each on 16 vCPUs (AMD EPYC, Intel Xeon).", "r²SCAN single points without a core hole and with each, in VASP, from a semilocal warm-up, 2 runs (120 atoms): 2,306 to 2,324 s each on 16 vCPUs (AMD EPYC, Intel Xeon).", "HSE06 single point without a core hole, in VASP, from a semilocal warm-up, 2 runs (120 atoms): 1,659 to 1,997 s each on 16 vCPUs (Intel Xeon).", "HSE06 single point with a core hole, in VASP, from a semilocal warm-up, 5 runs (120 atoms): 1,027 to 2,251 s each on 16 vCPUs (AMD EPYC, Intel Xeon).", "PBEsol single points without a core hole and with each, in VASP, from a semilocal warm-up, 2 runs (120 atoms): 669 to 1,007 s each on 16 vCPUs (AMD EPYC).", "PBEsol single point without a core hole, in VASP, from a semilocal warm-up (120 atoms): 292 s on 16 vCPUs (AMD EPYC)."]}